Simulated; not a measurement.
{"formula": "Cd2SnSiP4", "space_group": "I-4", "property": "point defect", "of": {"defect": "Cd vacancy", "site": ["Cd", "2c", 0, 0.5, 0.25]}, "method": {"name": "HSE06 supercell at one k-point, with the atoms held where r²SCAN left them after a search in PBEsol, and corrected for its size", "program": "VASP 6.6.1, with our DFT code for the band gap and the permittivities, and pydefect 0.10.1 for the correction", "known_error": "This sort of defect wasn't checked systematically, but donors' levels deeper than 0.1 eV were 0.3 eV from measured ones on average, and anion vacancies' 0.5 eV; it binds localised holes less deeply than our study in r²SCAN, by up to 2 eV in the widest gaps."}, "notes": ["At a charge of 0 or above, the vacancy's holes can bond the anions around it in many ways. So further starting structures brought those anions together, or moved one towards the empty site. The most promising new structures, if any, were also relaxed in r²SCAN, and count where it finds them clearly lower. A still lower one isn't ruled out.", "The remaining notes are on the crystal's structure and ground state.", "The gap in r²SCAN is typically 20 to 30% too narrow, by our tests."], "caution": "Some of these results are doubtful; see the notes after them.", "values": {"host_band_gap_eV": 1.95, "stable_charges": null, "transition_levels": [{"charges": "+2/-1", "above_valence_band_eV": null, "below_conduction_band_eV": null}, {"charges": "-1/-2", "above_valence_band_eV": 0.68, "below_conduction_band_eV": 1.28}]}, "structure": {"cell": {"a": 5.81, "c": 11.054}, "sites": [["Cd", "2a", 0, 0, 0], ["Cd", "2c", 0, 0.5, 0.25], ["Sn", "2b", 0, 0, 0.5], ["Si", "2d", 0, 0.5, 0.75], ["P", "8g", 0.2231, 0.2709, 0.6338]], "relaxed_in": "r²SCAN", "starting_structure": "a calculated one, made by putting other elements into a structure from the Materials Project or the Crystallography Open Database and relaxing it with the learned potential PET-OMat"}, "ground_state": {"method": "r²SCAN", "program": "our DFT code", "energy_above_hull_meV_per_atom": 4, "magnetic_order": "none"}, "notes_on_the_results": {"notes": ["Charges from +4 to −2 were calculated, in a supercell of 48 atoms whose images lie 10.7 Å apart. There, at one mean-value k-point, away from Γ, VASP relaxed 26 defect structures with PBEsol, and then, with r²SCAN, the best at each charge that the defect held. A relaxation stops, often at its first step in the second functional, once it is predicted to gain under 4 meV more in the first or 8 meV in the second, and that gain is counted. One that runs out of steps may have up to 50 meV left. The size correction (after Kumagai and Oba) uses a static permittivity of 12.7 to 13.0 by axis. Of two sites it is on the one that is lowest at a charge of −2, by 0.09 eV in PBEsol. Its other charges were started only there, and on another site its levels may differ.", "VASP then ran HSE06 on five of the defect's structures and on the perfect cell, with the atoms held. Those are the states that were stable in r²SCAN or might become so, and the hybrid hasn't tested any other charge. The valence-band top is the perfect cell's highest level, moved by r²SCAN's step from its k-point to the true top, and the gap of 2.0 eV is HSE06's by our DFT code. These values leave out spin–orbit coupling, which hardly changes the ground state's gap.", "As the Fermi level rises through the gap, the defect's charge seems to go from +2 to −1, then −2. (+2/−1) isn't settled: at a charge of 0, a further hole may well be held like the one before it, but this method can't show by how much. Whatever that state's energy, the charges +1 and −1 cross 0.40 eV above the valence-band top and 1.55 eV below the conduction-band bottom, so the acceptor level is at least that deep. The charge of +2 may not be stable at all, since the state at a charge of 0 may lie lower. (−1/−2) lies 0.68 eV above the valence-band top and 1.28 eV below the conduction-band bottom.", "Counting from the valence-band top, the study from r²SCAN's energies, in the same gap, has (+2/−1) unsettled at 0.49 eV; (−1/−2) at 0.69 eV. That study's energy at a charge of −1 isn't plain r²SCAN's, whose self-interaction tends to spread a carrier. The trapped hole's energy is taken from its orbital, as calculated in the same structure without that carrier. Not all of that study's levels are settled.", "At a charge of −2, its 4 nearest P (at first 2.59 Å away) move about 0.2 Å inwards. At a charge of −1, with one unpaired electron and 53% of the atoms' spin on one P, its 4 nearest P (at first 2.59 Å away) move by up to 0.2 Å inwards. At a charge of +2, one P atom nearby moves 2.7 Å, into the empty site, and then has 3 P at 2.24 to 2.38 Å.", "With self-interaction taken out, the study in r²SCAN traps a hole 0.69 eV from the valence-band top, at a charge of −1. Methods can differ by half an eV or more on such a carrier, even on one structure.", "These further numbers aren't settled. By HSE06's own states, at +2, +1, −1 and −2, (+2/−1) lies 0.55 eV above the valence-band top.", "At a charge of +2 it has in effect become P on Cd's site beside a vacancy of P. No barrier to that change was calculated, so a plain vacancy may persist, with other levels. Only the nearest neighbours are listed, so longer bonds may be left out.", "The study in r²SCAN has these doubts, which the hybrid hasn't tested. With the Fermi level at the valence-band top, Sn on Cd's site and a distant vacancy of Sn together cost 1.7 eV less, so there this vacancy may turn into such a pair."]}, "run_times": {"this_property": ["Our DFT code, r²SCAN single point (8 atoms, 4×4×4 k-mesh): 9 s on 4 vCPUs (AMD EPYC).", "Our DFT code, HSE06 single point with band energies (8 atoms, 4×4×4 k-mesh, bands at 2 k-points): 47 s on 16 vCPUs (AMD EPYC).", "Our DFT code, r²SCAN single point with band energies (8 atoms, 5×5×5 k-mesh, bands at 4 k-points): 9 s on 4 vCPUs (AMD EPYC).", "Our DFT code, r²SCAN DFPT Γ-point phonons, permittivity and Born charges with their ground state (8 atoms, 75 k-points, 7×7×7 k-mesh for the density and further k-points of its own for the field's response): 45 s on 16 vCPUs (AMD EPYC).", "pydefect, finite-size charge corrections, 35 runs: 2 to 4 s each on 4 vCPUs (AMD EPYC), summing to 1.7 min.", "Its runs, timed or not, include those on the perfect crystal, and the semilocal search for the defect's structures."]}}